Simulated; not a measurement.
{"formula": "KSnBi", "space_group": "P6_3mc", "property": "Bader charges", "method": {"name": "r²SCAN+rVV10, with Bader's analysis of the density", "program": "our DFT code", "known_error": "In our tests on over 100 crystals, our DFT code's and VASP's mean charges of an element differed by 0.01 e in the median, and by about 0.3 e at most, in perchlorates, where our DFT code's match a calculation with all the electrons."}, "notes": ["A Bader charge is not an oxidation state: in a salt it's usually smaller, and in an alloy it also counts how the atoms share the space.", "Our own script averages the atoms' charges, and gives any maximum of the density on a bond between two like atoms of a non-metal or metalloid to those atoms.", "The values leave out spin–orbit coupling.", "The remaining notes are on the crystal's structure and ground state.", "Without spin–orbit coupling, the gap in r²SCAN+rVV10 of a compound of Pb, Bi or Po can be far wider than the real one, as it is in PbTe and Bi₂Te₃.", "With spin–orbit coupling a gap in r²SCAN+rVV10 is usually too narrow, so it needn't be nearer the real one than the gap without."], "values": {"mean_charges_e": {"K": 0.75, "Sn": -0.13, "Bi": -0.62}, "mean_basin_volumes_Å3": {"K": 24.1, "Sn": 42.1, "Bi": 47.0}}, "structure": {"cell": {"a": 4.489, "c": 12.977}, "sites": [["K", "2b", "1/3", "2/3", 0], ["Sn", "2a", 0, 0, 0.1946], ["Bi", "2b", "1/3", "2/3", 0.3083]], "relaxed_in": "r²SCAN+rVV10", "starting_structure": "a calculated one from the Alexandria database"}, "ground_state": {"method": "r²SCAN+rVV10", "program": "our DFT code", "energy_above_hull_meV_per_atom": 0, "magnetic_order": "none"}, "run_times": {"this_property": ["Our DFT code, r²SCAN+rVV10 single point with Bader charges (6 atoms, 243 k-points): 22 s on 4 vCPUs (Intel Xeon)."]}}